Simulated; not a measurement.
{"formula": "Pt6In2H", "space_group": "Fm-3m", "property": "orbital make-up of the electronic states", "method": {"name": "r²SCAN, with Löwdin's projections of the states", "program": "our DFT code", "known_error": "In our tests on 61 crystals, our DFT code and VASP agreed within 0.05 eV on a centre and 1 point on a share nine times in ten, but another choice of orbitals often changes a share by 10 to 60% of itself, and typically moves a centre by 0.1 eV, or by 0.3 for an early metal's d and 0.7 for a metal's p."}, "notes": ["Our DFT code projects the states on free atoms' orbitals, made orthogonal by Löwdin's method, and our own script averages over energy, so counts and shares are approximate.", "A shell's centre is the mean energy of the middle 80% of its filled states, over all its element's atoms, and its marks are the means around their 10% and 90% points. Its count includes its share of the bonds, so a formally empty shell has one too.", "Energies are from the Fermi level, and states are counted down to −12 eV, or −17 for In 5s and In 5p. A shell may have gaps between its marks, so its centre is a mean and needn't be a level. Weight in a distant band can pull a mark far out, and the centre too.", "Densities of states are of both spins, and are converged to about 5%, except beside narrow peaks and in dips. Those at the Fermi level are averaged over about 0.1 eV, so beside a steep edge they take in its tail.", "The rest of the states lies in shells that aren't named, such as most elements' outer s, or in no orbital, as between the atoms. Most metals' empty p shells aren't projected on, so their neighbours' counts and shares take in part of that weight.", "These states are calculated without spin–orbit coupling, which would split In 5p and Pt 5d."], "values": {"filled_shells": {"Pt 5d": {"electrons_per_atom": 9.0, "centre_eV": -3.14, "lower_mark_eV": -5.5, "upper_mark_eV": -1.0}, "In 5s": {"electrons_per_atom": 1.2, "centre_eV": -6.3, "lower_mark_eV": -8.8, "upper_mark_eV": -0.6}, "In 5p": {"electrons_per_atom": 2.0, "centre_eV": -4.65, "lower_mark_eV": -7.7, "upper_mark_eV": -1.6}, "H 1s": {"electrons_per_atom": 1.1, "centre_eV": -8.19, "lower_mark_eV": -10.1, "upper_mark_eV": -2.5}}, "states_at_the_fermi_level_per_eV_per_atom": 0.52, "mean_states_per_eV_per_atom_in_ranges_from_the_fermi_level": {"−1.5 to 0 eV": 0.78, "−0.3 to 0 eV": 0.68, "0 to 0.3 eV": 0.37, "0 to 1.5 eV": 0.23}, "shares_at_the_fermi_level_percent": {"Pt 5d": 86, "In 5s": 5, "In 5p": 4, "the rest": 5}, "states_at_the_fermi_level_per_eV_per_atom_of_its_element": {"Pt 5d": 0.67, "In 5s": 0.11, "In 5p": 0.097, "H 1s": 0.016}}, "structure": {"cell": {"a": 8.088}, "sites": [["Pt", "24e", 0.2528, 0, 0], ["In", "8c", 0.25, 0.25, 0.25], ["H", "4a", 0, 0, 0]], "relaxed_in": "r²SCAN", "starting_structure": "a calculated one from the Alexandria database"}, "ground_state": {"method": "r²SCAN", "program": "our DFT code", "energy_above_hull_meV_per_atom": 21, "magnetic_order": "none"}, "notes_on_the_results": {"notes": ["Within 1.5 eV of the Fermi level the density of states, per eV and atom and averaged over about 0.1 eV, is highest (1.53) at the lower end of that range. Within 1.5 eV of the Fermi level it is lowest (0.055) at +0.50 eV.", "The remaining notes are on the crystal's structure and ground state.", "Spin–orbit coupling takes the ground state's density of states at the Fermi level from 0.52 to 0.40 per eV per atom."]}, "run_times": {"this_property": ["Our DFT code, r²SCAN single point with density of states (9 atoms, 8×8×8 k-mesh, 14×14×14 k-mesh for the density of states): 11 s on 4 vCPUs (AMD EPYC)."]}}